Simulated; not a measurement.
{"formula": "Li5AlO4", "space_group": "Pmmn", "property": "dielectric response", "method": {"name": "r²SCAN perturbation theory, at 0 K", "program": "dft", "known_error": "In our tests against measurements, in r²SCAN, electronic permittivities of main-group and closed-shell compounds were typically 4% too high (65 crystals), and static ones under 20 were 4% off (85, mostly measured at room temperature)."}, "notes": ["The indices and the reflectance, at normal incidence, hold well below the gap and above the vibrations, and the polarisability is by Clausius and Mossotti's relation. A single permittivity is a mean over directions, and the single index and the reflectance follow from the mean electronic permittivity. The principal indices are listed lowest first, and the birefringence is their spread.", "Tensors have x along a and y in the plane of a and b, and a Born tensor is that of the atom at its site's listed position, with a row for each direction of the field. An element's sites are numbered in the structure's order.", "The listed frequencies are harmonic, at Γ and transverse, with each degenerate set given once. Stability away from Γ wasn't calculated.", "The remaining notes are on the crystal's structure and ground state.", "A real form can lie above another if it is made at high pressure or temperature. DFT can also misrank two forms, as r²SCAN puts rutile above anatase, and hcp Co above bcc.", "The gap in r²SCAN is typically 20 to 30% too narrow, by our tests."], "structure": {"origin_choice": 2, "cell": {"a": 6.272, "b": 6.386, "c": 4.594}, "sites": [["Li", "2a", 0.25, 0.25, 0.2062], ["Li", "8g", 0.011, 0.5524, 0.2544], ["Al", "2b", 0.25, 0.75, 0.7752], ["O", "4e", 0.25, 0.5173, 0.9847], ["O", "4f", 0.5133, 0.25, 0.4308]], "relaxed_in": "r²SCAN", "starting_structure": "a calculated one from the Materials Project"}, "values": {"static_permittivity": 6.95, "electronic_permittivity": 2.66, "ionic_permittivity": 4.3, "refractive_index": 1.63, "principal_refractive_indices": [1.619, 1.62, 1.649], "birefringence": 0.029, "reflectance_below_the_gap": 0.057, "electronic_polarisability_Å3_per_formula_unit": 7.81, "static_permittivity_tensor": [[6.13, 0, 0], [0, 8.67, 0], [0, 0, 6.06]], "electronic_permittivity_tensor": [[2.62, 0, 0], [0, 2.72, 0], [0, 0, 2.62]], "born_charges_e": [{"site": "Li1", "mean": 0.99, "tensor": [[1.04, 0, 0], [0, 1.06, 0], [0, 0, 0.86]]}, {"site": "Li2", "mean": 0.96, "tensor": [[0.92, 0.11, 0], [0.11, 0.98, 0.01], [-0.03, 0.05, 0.97]]}, {"site": "Al", "mean": 2.23, "tensor": [[2.27, 0, 0], [0, 2.28, 0], [0, 0, 2.15]]}, {"site": "O1", "mean": -1.77, "tensor": [[-1.7, 0, 0], [0, -1.9, 0.3], [0, 0.28, -1.69]]}, {"site": "O2", "mean": -1.76, "tensor": [[-1.8, 0, 0.17], [0, -1.71, 0], [0.17, 0, -1.76]]}], "infrared_active_frequencies_cm-1": [234, 282, 285, 318, 334, 349, 375, 382, 405, 423, 463, 466, 498, 504, 541, 564, 588, 638, 744, 744, 758, 762], "permittivity_that_each_adds": [0.67, 0.37, 0.04, 0.08, 0.07, 0.09, 0.09, 0.43, 0.05, 0.07, 0.7, 0.68, 0.02, 0.08, 0.1, 0.3, 0.05, 0.07, 0.01, 0.12, 0.1, 0.11], "other_optical_frequencies_cm-1": [185, 200, 242, 244, 250, 259, 267, 299, 310, 325, 327, 333, 341, 376, 377, 378, 394, 443, 453, 458, 460, 462, 481, 502, 505, 543, 579, 580, 613, 625, 635, 687, 734, 759, 769], "highest_polar_longitudinal_frequency_cm-1": 856}, "ground_state": {"method": "r²SCAN", "program": "dft", "energy_above_hull_meV_per_atom": 6, "magnetic_order": "none"}, "notes_on_the_results": {"notes": ["Of the 4.30 that the ions add to the mean permittivity, 0.70 comes from the vibration at 463 cm⁻¹ (kinetic energy 74% Li and 26% O), 0.68 from that at 466 cm⁻¹ (66% Li and 32% O) and 0.67 from that at 234 cm⁻¹ (59% Li and 41% O). The polar vibrations' mean frequency, weighted by what each adds and taken over inverse squares, is 362 cm⁻¹.", "The lowest optical vibration's kinetic energy is 61% O, 21% Li and 18% Al, and the highest one's 50% Al and 47% O.", "The structure's symmetry forbids piezoelectricity.", "The remaining notes are on the crystal's structure and ground state.", "The crystal lies 6 meV per atom above another structure of this formula, one from the Materials Project in space group Pbca."]}, "run_times": {"this_property": ["r²SCAN DFPT Γ-point phonons, permittivity and Born charges with their ground state (20 atoms, 48 k-points, further k-points of its own for the field's response): 31 s on 16 vCPUs (Intel Xeon)."]}}